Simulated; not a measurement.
{"formula": "ScZrFeSi2", "space_group": "C2/m", "property": "relaxed structure and formation energy", "method": {"name": "r²SCAN", "program": "dft", "known_error": "On magnetic metals in our tests, it missed measured formation enthalpies by 0.08 eV per atom and volumes by 2% on average. Its competing phases and elements may have used one too. Put on one zero, their energies agreed within 0.13 meV per atom in nine of ten, but about one magnetic run in fifty ended in another state."}, "notes": ["A learned potential took the relaxation's first steps, and DFT finished it. No distortion of lower symmetry was looked for, except any that an order of spins or orbitals brings, so the crystal may be unstable against one.", "The hull is built from a list of measured and predicted phases of these elements, in the same method. Most of those were relaxed by a learned potential and then loosely by DFT, which in a few left the potential's cell as it was.", "In our tests the cohesive energies of 22 transition metals missed by 0.4 eV per atom on average, and a compound carries its elements' errors in proportion.", "The states at the Fermi level are averaged over about 0.1 eV.", "A label such as Si1 counts that element's sites, in the structure's order.", "Our list of phases has no other structure of this formula, so none was compared.", "r²SCAN puts the magnetic metals Cr, Fe and Co too low in energy beside many of their compounds, so one that has been made can seem unstable, most of all where that element is among its competing phases. In our tests, the formation energies of CoSb, Co₂P, Zr₂Co, HfCo₂, FeGe, FeSi and Cr₃Si lay about 0.1 to 0.2 eV per atom above measured ones, but those of Pt's alloys with Cr or Fe (CrPt₃, FePt, FePt₃ and Fe₃Pt) lay about as far below.", "r²SCAN can give a metal moments that are too large, or that the real one lacks, and can choose the wrong order."], "caution": "Some of these results are doubtful; see the notes after them.", "structure": {"cell": {"a": 9.93, "b": 3.915, "c": 9.53, "beta": 118.38}, "sites": [["Sc", "4i", 0.0013, 0, 0.1748], ["Zr", "4i", 0.1878, 0, 0.6033], ["Fe", "4i", 0.2782, 0, 0.1316], ["Si", "4i", 0.3567, 0, 0.9329], ["Si", "4i", 0.4866, 0, 0.6215]], "relaxed_in": "r²SCAN", "before_relaxation": {"source": "a calculated one from the Open Quantum Materials Database", "space_group": "C2/m", "cell": {"a": 9.865, "b": 3.918, "c": 9.485, "beta": 118.8}, "sites": [["Sc", "4i", 0.0023, 0, 0.1729], ["Zr", "4i", 0.1876, 0, 0.6029], ["Fe", "4i", 0.2748, 0, 0.1258], ["Si", "4i", 0.3523, 0, 0.9323], ["Si", "4i", 0.49, 0, 0.6256]]}}, "values": {"formation_energy_eV_per_atom": -0.761, "energy_above_hull_meV_per_atom": 10, "cohesive_energy_eV_per_atom": 5.5, "band_gap_eV": 0.0, "states_at_fermi_level_per_eV_per_atom": 0.42, "unenhanced_sommerfeld_coefficient_mJ_per_K2_per_mol_of_atoms": 0.99, "density_g_per_cm3": 5.06, "volume_Å3_per_atom": 16.3, "magnetic_order": "antiferromagnetic", "kind_of_order_is_decided_in_this_method": true, "net_moment_μB_per_formula_unit": 0.0, "dimensions_of_bonding": 3, "is_polar": false, "nearest_neighbours_Å": {"Fe–Si": 2.28, "Sc–Si": 2.72, "Zr–Si": 2.77}, "neighbours": {"Sc": "7 Si at 2.72 to 3.20 Å, 4 Fe (2 at 2.84, 1 at 2.92 and 1 at 2.97 Å), 1 Sc at 3.32 Å and 4 Zr (2 at 3.41, 1 at 3.43 and 1 at 3.59 Å)", "Zr": "6 Si at 2.77 to 2.89 Å, 2 Fe at 3.08 Å, 3 Zr (1 at 3.29 and 2 at 3.40 Å) and 4 Sc (2 at 3.41, 1 at 3.43 and 1 at 3.59 Å)", "Fe": "4 Si (2 at 2.28, 1 at 2.37 and 1 at 2.40 Å), 4 Sc (2 at 2.84, 1 at 2.92 and 1 at 2.97 Å), 2 Fe at 3.02 Å and 2 Zr at 3.08 Å", "Si1": "3 Fe (2 at 2.28 and 1 at 2.37 Å), 1 Si at 2.51 Å, 1 Zr at 2.77 Å and 4 Sc (2 at 2.84 and 2 at 2.87 Å)", "Si2": "1 Fe at 2.40 Å, 1 Si at 2.45 Å, 2 Sc at 2.72 Å and 5 Zr (2 at 2.81, 2 at 2.86 and 1 at 2.89 Å)"}, "lowest_mixture_of_other_formulas": [{"formula": "ZrFeSi", "space_group": "Pnma", "share_of_atoms": 0.6, "formation_energy_eV_per_atom": -0.705, "structure_is_from": "the Materials Project"}, {"formula": "ScSi", "space_group": "Cmcm", "share_of_atoms": 0.4, "formation_energy_eV_per_atom": -0.87, "structure_is_from": "the Materials Project"}], "energy_above_that_mixture_meV_per_atom": 10}, "notes_on_the_results": {"notes": ["The formation energy is relative to hcp Sc (ferromagnetic in r²SCAN, unlike the real metal; the moments lower that metal by about 40 meV per Sc atom), ω-Zr (lower in r²SCAN than its usual form), ferromagnetic bcc Fe and diamond Si.", "In its magnetic order, a distortion strains the crystal by up to 0.3% and shifts atoms by up to 0.02 Å, which is averaged out in the structure that is given."]}, "run_times": {"relaxation_and_ground_state": ["The learned potential PET-OMat, first guess at the structure, which DFT may not use (10 atoms): 10 s on 4 vCPUs (Intel Xeon).", "r²SCAN single point, 4 runs (10 atoms): from 18 s (300 k-points, light settings) to 24 s (64 k-points, spin-polarised) on 4 vCPUs (AMD EPYC), summing to 85 s.", "r²SCAN single point, 35 runs: from 8 s (10 atoms, 384 k-points, light settings) to 75 s (20 atoms, 320 k-points, spin-polarised) on 16 vCPUs (AMD EPYC), summing to 15 min.", "r²SCAN relaxation, 5 runs: from 17 s (10 atoms, 288 k-points, 6 steps) to 58 s (20 atoms, 128 k-points, spin-polarised, 6 steps) on 16 vCPUs (AMD EPYC), summing to 3.1 min.", "r²SCAN single point with band energies (20 atoms, 320 k-points, bands at 386 k-points, spin-polarised): 2.0 min on 16 vCPUs (AMD EPYC).", "Together these used 5.4 vCPU-hours."]}}